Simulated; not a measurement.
{"formula": "Mg3IrSn3", "space_group": "P6_3/mmc", "property": "Bader charges", "method": {"name": "r²SCAN, with Bader's analysis of the density", "program": "our DFT code", "known_error": "In our tests on over 100 crystals, our DFT code's and VASP's mean charges of an element differed by 0.01 e in the median, and by about 0.3 e at most, in perchlorates, where our DFT code's match a calculation with all the electrons."}, "notes": ["A Bader charge is not an oxidation state: in a salt it's usually smaller, and in an alloy it also counts how the atoms share the space.", "Our own script averages the atoms' charges, and gives any maximum of the density on a bond between two like atoms of a non-metal or metalloid to those atoms.", "Electrons between the atoms, as in an electride, count as an atom's unless the density has a maximum there.", "The values leave out spin–orbit coupling.", "The remaining notes are on the crystal's structure and ground state.", "r²SCAN puts grey tin, the reference for Sn, about 0.1 eV per atom too far below white tin, the metal (against the real difference in Mehl et al., arXiv:2010.07168). So a metal's formation energy can be about 0.1 eV too high for each Sn atom, as our fit to measured intermetallics also finds, with a wide scatter. That changes its energy above the hull only where elemental Sn is a competing phase."], "structure": {"cell": {"a": 8.781, "c": 4.471}, "sites": [["Mg", "6h", 0.5579, 0.1158, 0.25], ["Ir", "2c", "1/3", "2/3", 0.25], ["Sn", "6h", 0.1526, 0.3052, 0.25]], "relaxed_in": "r²SCAN", "starting_structure": "a calculated one from the Alexandria database"}, "values": {"mean_charges_e": {"Mg": 1.53, "Ir": -3.46, "Sn": -0.37}, "mean_basin_volumes_Å3": {"Mg": 6.6, "Ir": 39.3, "Sn": 30.1}}, "ground_state": {"method": "r²SCAN", "program": "our DFT code", "energy_above_hull_meV_per_atom": 94, "magnetic_order": "none"}, "run_times": {"this_property": ["Our DFT code, r²SCAN single point with Bader charges (14 atoms, 396 k-points): 37 s on 4 vCPUs (AMD EPYC)."]}}